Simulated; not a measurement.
{"formula": "C12H10CoN8", "space_group": "P-1", "property": "one free layer's structure and bands, and the energy to peel it off the crystal", "method": {"name": "r²SCAN+rVV10, with HSE06 for the gap that is marked so", "program": "dft", "known_error": "Layers with moments or a Hubbard U are all but untested against measurement, and in our tests of r²SCAN+rVV10 on others its exfoliation energies lay within the wide scatter of measurements for three crystals and 35% under the one measurement for a fourth, the gaps of 11 monolayers were on average a fifth narrower than tunnelling spectra give on a substrate (which itself narrows them), and the ionisation energies of three dichalcogenides were within 0.15 eV of the usual values on a substrate, so that with the narrow gaps their affinities came out 0.4 to 0.6 eV too large, while wide-gap BN's ionisation energy was 1.5 eV too small. Those tests were all without HSE06."}, "notes": ["The gap is called direct or indirect in the zone of the layer's magnetic cell.", "X lies along the layer's a, and Y along its b.", "The layer's values leave out spin–orbit coupling.", "The free layer keeps the order of spins that it has within the crystal, and no other was tried.", "The shortest contact between the crystal's layers is H–H.", "The layer was relaxed with about 14 Å of vacuum between its images, keeping its symmetry, and wasn't tested for distortions or unstable vibrations. Its cell is converged to about 0.3% by its stress, with any steps made between relaxations in fixed cells.", "The space group and the ground state are the bulk crystal's, as are the sizes of the errors in the later notes, though their warnings about the method hold for the layer too.", "The remaining notes are on the crystal's structure and ground state.", "r²SCAN makes azides too stable beside N₂. So an azide can seem stable though the real one would release energy by giving off N₂.", "Without a U, the gap in r²SCAN+rVV10 of a compound with moments on an open d shell can be several times too narrow.", "r²SCAN+rVV10 can choose the wrong magnetic order, or give one to a crystal that really has none."], "caution": "Some of these results are doubtful; see the notes after them.", "structure": {"free_layer": {"layer_group_in_its_standard_setting": "p-1", "cell": {"a": 10.121, "b": 12.866, "gamma": 89.95}, "columns": ["element", "x", "y", "height_Å", "moment_within_its_sphere_μB"], "atoms": [["Co", 0.1381, 0.66, -0.144, -2.45], ["Co", 0.6381, 0.16, -0.144, 2.45], ["Co", 0.3619, 0.84, 0.144, -2.45], ["Co", 0.8619, 0.34, 0.144, 2.45], ["C", 0.0771, 0.7948, -4.064, 0.0], ["C", 0.5771, 0.2948, -4.064, 0.0], ["C", 0.0013, 0.8842, -3.917, 0.0], ["C", 0.5013, 0.3842, -3.917, 0.0], ["C", 0.3446, 0.0023, -3.71, 0.0], ["C", 0.8446, 0.5023, -3.71, 0.0], ["C", 0.2892, 0.0998, -3.5, 0.0], ["C", 0.7892, 0.5998, -3.5, 0.0], ["C", 0.095, 0.7313, -2.961, 0.0], ["C", 0.595, 0.2313, -2.961, 0.0], ["C", 0.4438, 0.4039, -2.69, 0.0], ["C", 0.9438, 0.9039, -2.69, 0.0], ["C", 0.3387, 0.9302, -2.686, 0.0], ["C", 0.8387, 0.4301, -2.686, 0.0], ["C", 0.2262, 0.119, -2.303, 0.0], ["C", 0.7262, 0.619, -2.303, 0.0], ["C", 0.4668, 0.3368, -1.613, 0.0], ["C", 0.9668, 0.8368, -1.613, 0.0], ["C", 0.2208, 0.0413, -1.321, 0.0], ["C", 0.7208, 0.5413, -1.321, 0.0], ["C", 0.4018, 0.3529, -0.334, 0.0], ["C", 0.9018, 0.8529, -0.334, 0.0], ["C", 0.1481, 0.0557, -0.081, 0.0], ["C", 0.6481, 0.5557, -0.081, 0.0], ["C", 0.3519, 0.4443, 0.081, 0.0], ["C", 0.8519, 0.9443, 0.081, 0.0], ["C", 0.0982, 0.1471, 0.334, 0.0], ["C", 0.5982, 0.6471, 0.334, 0.0], ["C", 0.2792, 0.4587, 1.321, 0.0], ["C", 0.7792, 0.9587, 1.321, 0.0], ["C", 0.0332, 0.1632, 1.613, 0.0], ["C", 0.5332, 0.6632, 1.613, 0.0], ["C", 0.2738, 0.381, 2.303, 0.0], ["C", 0.7738, 0.881, 2.303, 0.0], ["C", 0.1613, 0.5698, 2.686, 0.0], ["C", 0.6613, 0.0698, 2.686, 0.0], ["C", 0.0562, 0.0961, 2.69, 0.0], ["C", 0.5562, 0.5961, 2.69, 0.0], ["C", 0.405, 0.7687, 2.961, 0.0], ["C", 0.905, 0.2687, 2.961, 0.0], ["C", 0.2108, 0.4002, 3.5, 0.0], ["C", 0.7108, 0.9002, 3.5, 0.0], ["C", 0.1554, 0.4977, 3.71, 0.0], ["C", 0.6554, 0.9977, 3.71, 0.0], ["C", 0.4987, 0.6158, 3.917, 0.0], ["C", 0.9987, 0.1158, 3.917, 0.0], ["C", 0.4229, 0.7052, 4.064, 0.0], ["C", 0.9229, 0.2052, 4.064, 0.0], ["N", 0.4192, 0.6579, -3.0, -0.04], ["N", 0.9192, 0.1579, -3.0, 0.04], ["N", 0.3738, 0.6817, -1.988, 0.0], ["N", 0.8738, 0.1817, -1.988, 0.0], ["N", 0.0445, 0.7516, -1.752, -0.03], ["N", 0.5445, 0.2516, -1.752, 0.03], ["N", 0.2817, 0.9484, -1.499, -0.03], ["N", 0.7817, 0.4484, -1.499, 0.03], ["N", 0.128, 0.5321, -1.392, 0.02], ["N", 0.628, 0.0321, -1.392, -0.02], ["N", 0.084, 0.451, -1.09, 0.0], ["N", 0.584, 0.951, -1.09, 0.0], ["N", 0.3254, 0.7063, -0.939, -0.02], ["N", 0.8254, 0.2063, -0.939, 0.02], ["N", 0.0427, 0.3687, -0.815, -0.02], ["N", 0.5427, 0.8687, -0.815, 0.02], ["N", 0.4573, 0.1313, 0.815, -0.02], ["N", 0.9573, 0.6313, 0.815, 0.02], ["N", 0.1746, 0.7937, 0.939, -0.02], ["N", 0.6746, 0.2937, 0.939, 0.02], ["N", 0.416, 0.049, 1.09, 0.0], ["N", 0.916, 0.549, 1.09, 0.0], ["N", 0.372, 0.9679, 1.392, 0.02], ["N", 0.872, 0.4679, 1.392, -0.02], ["N", 0.2183, 0.5516, 1.499, -0.03], ["N", 0.7183, 0.0516, 1.499, 0.03], ["N", 0.4555, 0.7484, 1.752, -0.03], ["N", 0.9555, 0.2484, 1.752, 0.03], ["N", 0.1262, 0.8183, 1.988, 0.0], ["N", 0.6262, 0.3183, 1.988, 0.0], ["N", 0.0808, 0.8421, 3.0, -0.04], ["N", 0.5808, 0.3421, 3.0, 0.04], ["H", 0.1227, 0.7742, -5.007, 0.0], ["H", 0.6227, 0.2743, -5.007, 0.0], ["H", 0.4854, 0.4372, -4.743, 0.0], ["H", 0.9854, 0.9372, -4.743, 0.0], ["H", 0.393, 0.9821, -4.64, 0.0], ["H", 0.893, 0.4821, -4.64, 0.0], ["H", 0.2939, 0.1596, -4.261, 0.0], ["H", 0.7939, 0.6596, -4.261, 0.0], ["H", 0.1521, 0.6605, -3.039, 0.0], ["H", 0.6521, 0.1605, -3.039, 0.0], ["H", 0.3847, 0.8549, -2.808, 0.0], ["H", 0.8847, 0.3549, -2.808, 0.0], ["H", 0.3794, 0.4702, -2.561, 0.0], ["H", 0.8794, 0.9702, -2.561, 0.0], ["H", 0.1782, 0.1929, -2.13, 0.0], ["H", 0.6783, 0.6929, -2.13, 0.0], ["H", 0.3644, 0.5142, -0.507, 0.0], ["H", 0.8643, 0.0142, -0.507, 0.0], ["H", 0.1075, 0.2163, -0.273, 0.0], ["H", 0.6075, 0.7163, -0.273, 0.0], ["H", 0.3926, 0.2837, 0.273, 0.0], ["H", 0.8925, 0.7837, 0.273, 0.0], ["H", 0.1356, 0.9858, 0.507, 0.0], ["H", 0.6357, 0.4858, 0.507, 0.0], ["H", 0.3217, 0.3071, 2.13, 0.0], ["H", 0.8217, 0.8071, 2.13, 0.0], ["H", 0.1206, 0.0298, 2.561, 0.0], ["H", 0.6206, 0.5298, 2.561, 0.0], ["H", 0.1153, 0.6451, 2.808, 0.0], ["H", 0.6153, 0.1451, 2.808, 0.0], ["H", 0.3479, 0.8395, 3.039, 0.0], ["H", 0.8479, 0.3395, 3.039, 0.0], ["H", 0.2061, 0.3404, 4.261, 0.0], ["H", 0.7061, 0.8404, 4.261, 0.0], ["H", 0.107, 0.5179, 4.64, 0.0], ["H", 0.607, 0.0179, 4.64, 0.0], ["H", 0.0146, 0.0628, 4.743, 0.0], ["H", 0.5146, 0.5628, 4.743, 0.0], ["H", 0.3773, 0.7258, 5.007, 0.0], ["H", 0.8773, 0.2257, 5.007, 0.0]], "relaxed_in": "r²SCAN+rVV10"}, "bulk_crystal": {"cell": {"a": 8.167, "b": 8.239, "c": 10.08, "alpha": 87.01, "beta": 68.85, "gamma": 77.9}, "sites": [["Co", "2i", 0.1903, 0.4844, 0.0243], ["C", "2i", 0.0092, 0.931, 0.6982], ["C", "2i", 0.0126, 0.3892, 0.3245], ["C", "2i", 0.0979, 0.1485, 0.1872], ["C", "2i", 0.094, 0.6824, 0.5574], ["C", "2i", 0.1081, 0.8454, 0.5707], ["C", "2i", 0.1982, 0.9133, 0.0121], ["C", "2i", 0.2131, 0.06, 0.0545], ["C", "2i", 0.3182, 0.8257, 0.8799], ["C", "2i", 0.3933, 0.598, 0.7297], ["C", "2i", 0.4466, 0.8997, 0.7768], ["C", "2i", 0.4534, 0.1797, 0.353], ["C", "2i", 0.4837, 0.3327, 0.3786], ["N", "2i", 0.0781, 0.3791, 0.9033], ["N", "2i", 0.1041, 0.3103, 0.1984], ["N", "2i", 0.1566, 0.3003, 0.7942], ["N", "2i", 0.2312, 0.2255, 0.6884], ["N", "2i", 0.271, 0.6038, 0.1601], ["N", "2i", 0.2978, 0.6711, 0.8578], ["N", "2i", 0.4151, 0.6343, 0.1181], ["N", "2i", 0.4431, 0.3315, 0.922], ["H", "2i", 0.0121, 0.0602, 0.7091], ["H", "2i", 0.0256, 0.5164, 0.3298], ["H", "2i", 0.0902, 0.8533, 0.0749], ["H", "2i", 0.1649, 0.6119, 0.4583], ["H", "2i", 0.1921, 0.9058, 0.4818], ["H", "2i", 0.319, 0.1212, 0.9895], ["H", "2i", 0.3557, 0.1237, 0.4351], ["H", "2i", 0.3722, 0.4759, 0.715], ["H", "2i", 0.4118, 0.3969, 0.4805], ["H", "2i", 0.4632, 0.0215, 0.7979]], "relaxed_in": "r²SCAN+rVV10", "starting_structure": "a measured one from the Crystallography Open Database"}}, "values": {"exfoliation_energy_meV_per_Å2": 12.1, "exfoliation_energy_meV_per_atom": 13, "layer_band_gap_eV": 1.33, "layer_gap_is_direct": null, "layer_least_direct_gap_eV": 1.33, "layer_least_direct_gap_at": "Γ", "layer_band_gap_hse06_eV": 2.8, "layer_ionisation_energy_eV": 4.06, "layer_electron_affinity_eV": 2.74, "layer_magnetic_order": "antiferromagnetic", "layer_thickness_between_outermost_nuclei_Å": 10.01, "layer_strain_when_freed_percent": {"least": -2.0, "greatest": 0.9}, "layer_spacing_in_the_crystal_Å": 9.4, "shortest_contact_between_layers_Å": 2.27}, "ground_state": {"method": "r²SCAN+rVV10", "program": "dft", "energy_above_hull_meV_per_atom": 303, "magnetic_order": "antiferromagnetic"}, "notes_on_the_results": {"notes": ["The layer's gap comes out indirect, with its valence top at S and its conduction bottom at Y, but by under 0.1 eV, too little for the method to settle.", "In HSE06, by the DFT code, at the same positions and without spin–orbit coupling, the layer's gap is 2.80 eV. The crystal's gap in HSE06 is 2.77 eV.", "The cell given is the layer's magnetic one, with 2 times the area of its chemical cell."]}, "run_times": {"this_property": ["r²SCAN+rVV10 single point, 8 runs (124 atoms, spin-polarised): from 82 s (18 k-points) to 1.7 min (6 k-points, cell with vacuum) on 16 vCPUs (AMD EPYC), summing to 12 min.", "r²SCAN+rVV10 relaxation in a fixed cell, 6 runs (124 atoms, spin-polarised): from 1.8 min (6 k-points, cell with vacuum, 7 steps) to 4.5 min (6 k-points, cell with vacuum, 14 steps) on 16 vCPUs (AMD EPYC), summing to 17 min.", "r²SCAN+rVV10 single point with band energies, 2 runs (124 atoms, 6 k-points, spin-polarised, cell with vacuum): 3.0 min (bands at 20 k-points) and 4.4 min (bands at 44 k-points) on 16 vCPUs.", "HSE06 single point with band energies, 2 runs (124 atoms, spin-polarised): 2.5 min (4 k-points, bands at 3 k-points) and 3.4 min (2 k-points, bands at 2 k-points, cell with vacuum) on 32 vCPUs (AMD EPYC).", "Together these used 13 vCPU-hours."]}}